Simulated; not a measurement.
{"material": "amorphous Al₄₉Si₃₈B₁₃ oxide", "family": "silicate glasses and oxynitrides", "design": {"base": "Al", "second": "Si", "second_percent": 38, "third": "B", "third_percent": 13, "fourth": null, "fourth_percent": 0, "nitrogen": 0}, "nominal_atomic_percent": {"Al": 18.22, "B": 4.83, "O": 62.83, "Si": 14.13}, "method": "One cell of this glass, which learned potentials quenched from the melt and DFT then relaxed. One cell's values scatter about the glass's. Springs kept the hot anions from pairing. So fast a quench leaves more disorder than a real glass has, and the composition may really crystallise or unmix. VASP then calculated the cells in r²SCAN+rVV10 at one k-point, without spin. A cell counts as relaxed if no force is over 0.15 eV/Å. A learned potential proposes how the ions follow a strain or a field, and directions in which it slides are pinned. That can leave one cell's modulus a fifth too high. The moduli are Voigt's averages, an upper bound. Neighbours are counted within 1.32 times the cation's usual distance to its three nearest anions, and their means are over the cations. The mean bond length averages each kind of bond's median. The formation energy is from the elements' crystals and molecules, whose runs had their own cutoff and k-meshes, with no correction. The electrons' responses are plain r²SCAN's. The spectrum is of independent electrons on a finer mesh, with the empty bands raised by HSE06's shift. Tauc's line is fitted where α is 30,000 to 200,000 per cm, and no gap is given where it ends well below the cells' lowest transitions. The index is at 633 nm, from ε∞ in a finite field, with that spectrum's dispersion.", "check_against_measurements": {"summary": "Against measurements on dense films and bulk glasses of oxides and oxynitrides, this method's mean error, and its root-mean-square error in a change, were: density 1% low and 5% (45 cases); Young's modulus 18% low and 21% (29 cases); index 1% high and 3% (34 cases); dielectric constant κ 3% low and 37% (76 cases); Tauc gap 13% low and 23% (31 cases, and 1 with no value). Over amorphous materials of all sorts, they were 1% high and 2% for 50 bond lengths, and 1% high and 13% for 53 coordination numbers. No formation energy or thermal conductivity was compared.", "properties": {"density": {"bar": "met", "least_change_taken_as_resolved": "12%"}, "Young's modulus": {"bar": "missed, with an error in a change of 21% (23% among films), against a bar of 11% and 64% for predicting no change", "least_change_taken_as_resolved": "26%"}, "refractive index": {"bar": "missed, with an error in a change of 4.1% among films, against a bar of 3.5% and 19% for predicting no change", "least_change_taken_as_resolved": "7%"}, "dielectric constant κ": {"bar": "missed, with an error in a change of 37% (45% among films), against a bar of 15% and 90% for predicting no change", "least_change_taken_as_resolved": "57%"}, "Tauc gap": {"bar": "missed, with an error in a change of 23%, against a bar of 9% and 39% for predicting no change", "least_change_taken_as_resolved": "26%"}, "mean bond length": {"bar": "missed, with an error in a change of 2.7% among films, against a bar of 2% and 22% for predicting no change", "least_change_taken_as_resolved": "4%"}, "mean coordination number": {"bar": "missed, with an error in a change of 13% (15% among films), against a bar of 10% and 69% for predicting no change", "least_change_taken_as_resolved": "17%"}}}, "atoms_in_the_cell": {"Al": 18, "B": 4, "O": 61, "Si": 14}, "density_g_per_cm3": 2.636, "youngs_modulus_gpa": 94.55, "mean_coordination": 4.111, "mean_bond_length_angstrom": 1.701, "formation_energy_ev_per_atom": -3.012, "static_dielectric_constant": 5.492, "refractive_index": 1.567, "tauc_gap_ev": 6.462, "bulk_modulus_gpa": 62.008, "shear_modulus_gpa": 37.945, "electronic_dielectric_constant": 2.427, "hse06_gap_between_levels_at_gamma_ev": 5.828, "failures": [], "structure_from_the_learned_potential": {"cubic_cell_side_angstrom": 10.629, "positions_angstrom": {"Al": [[9.826, 8.529, 4.269], [4.625, 2.26, 0.627], [9.48, 2.709, 1.173], [2.514, 8.693, 8.103], [2.506, 3.108, 8.738], [4.653, 7.514, 10.503], [9.244, 0.535, 10.176], [4.04, 5.978, 8.377], [8.799, 5.037, 6.536], [0.795, 2.706, 6.803], [0.492, 5.324, 4.67], [4.111, 0.518, 9.33], [7.934, 8.37, 9.734], [10.146, 7.483, 8.264], [6.256, 9.881, 0.617], [3.699, 5.791, 4.975], [4.352, 7.501, 2.812], [0.886, 5.059, 7.937]], "B": [[3.539, 5.447, 1.879], [3.507, 9.843, 1.826], [9.791, 0.771, 7.287], [6.765, 6.318, 2.326]], "O": [[8.94, 2.379, 10.055], [3.53, 7.534, 9.083], [10.495, 1.292, 6.365], [10.095, 6.032, 7.246], [9.174, 0.365, 8.285], [8.395, 0.919, 3.93], [0.992, 4.377, 3.325], [7.926, 10.012, 10.318], [0.291, 0.082, 10.251], [6.229, 8.313, 10.249], [6.17, 8.428, 6.598], [5.325, 5.851, 9.584], [3.563, 4.153, 5.416], [8.831, 3.551, 7.487], [9.3, 9.325, 2.83], [3.491, 2.159, 9.79], [6.092, 7.451, 2.504], [2.416, 10.415, 1.24], [5.092, 2.57, 6.675], [3.523, 8.893, 6.712], [0.421, 5.94, 1.252], [7.457, 6.122, 6.533], [7.256, 5.6, 3.39], [8.374, 8.079, 8.032], [4.084, 2.147, 2.234], [6.93, 10.331, 2.122], [1.289, 8.286, 0.248], [9.178, 0.973, 1.425], [8.615, 8.338, 5.475], [0.835, 4.31, 6.175], [5.617, 3.632, 0.401], [5.763, 1.231, 4.076], [5.126, 0.337, 7.964], [9.305, 4.802, 4.818], [0.741, 6.233, 9.289], [7.183, 1.095, 6.248], [3.943, 5.59, 3.176], [2.545, 2.29, 7.083], [4.403, 6.375, 6.722], [7.616, 4.571, 9.535], [2.701, 10.047, 9.332], [5.204, 0.61, 0.091], [4.535, 7.484, 4.646], [8.692, 3.65, 2.361], [2.69, 4.551, 1.317], [6.979, 5.843, 1.03], [4.366, 8.956, 1.15], [0.818, 8.547, 7.945], [7.339, 3.24, 4.628], [6.826, 2.217, 8.595], [0.838, 9.06, 4.749], [3.348, 1.598, 4.755], [3.966, 10.281, 3.034], [0.758, 3.298, 8.51], [2.028, 6.459, 5.096], [2.768, 4.8, 8.356], [4.01, 6.497, 1.138], [0.044, 6.95, 3.859], [2.601, 7.959, 2.961], [0.448, 3.286, 0.944], [9.511, 7.563, 10.14]], "Si": [[6.357, 4.928, 10.495], [8.096, 3.177, 8.872], [4.688, 7.946, 6.188], [0.356, 6.976, 0.051], [7.172, 1.624, 4.7], [3.678, 2.675, 5.905], [1.537, 7.752, 4.136], [8.163, 4.305, 3.707], [7.633, 7.719, 6.554], [1.559, 9.865, 10.607], [1.101, 4.498, 1.749], [4.271, 1.182, 3.484], [6.07, 1.482, 7.368], [8.434, 0.007, 2.569]]}}, "structure_relaxed_by_dft": {"cubic_cell_side_angstrom": 10.613, "positions_angstrom": {"Al": [[9.813, 8.512, 4.254], [4.622, 2.264, 0.629], [9.481, 2.693, 1.17], [2.5, 8.696, 8.085], [2.487, 3.109, 8.749], [4.63, 7.52, 10.486], [9.219, 0.537, 10.154], [4.025, 5.973, 8.365], [8.778, 5.026, 6.515], [0.793, 2.695, 6.796], [0.5, 5.309, 4.665], [4.106, 0.518, 9.316], [7.914, 8.358, 9.72], [10.128, 7.47, 8.25], [6.241, 9.864, 0.618], [3.705, 5.783, 4.97], [4.358, 7.493, 2.805], [0.874, 5.053, 7.921]], "B": [[3.549, 5.436, 1.874], [3.491, 9.827, 1.832], [9.759, 0.746, 7.271], [6.77, 6.322, 2.319]], "O": [[8.934, 2.382, 10.039], [3.514, 7.532, 9.064], [10.48, 1.28, 6.368], [10.074, 6.026, 7.223], [9.137, 0.36, 8.274], [8.389, 0.904, 3.928], [1.016, 4.367, 3.322], [7.9, 10.001, 10.301], [0.284, 0.091, 10.222], [6.209, 8.299, 10.23], [6.162, 8.428, 6.584], [5.307, 5.839, 9.567], [3.565, 4.147, 5.418], [8.814, 3.542, 7.464], [9.292, 9.295, 2.808], [3.486, 2.156, 9.784], [6.096, 7.458, 2.496], [2.395, 10.399, 1.25], [5.095, 2.569, 6.679], [3.509, 8.897, 6.695], [0.42, 5.917, 1.249], [7.435, 6.109, 6.511], [7.257, 5.599, 3.384], [8.358, 8.055, 8.022], [4.083, 2.15, 2.239], [6.912, 10.306, 2.126], [1.28, 8.277, 0.252], [9.157, 0.966, 1.417], [8.607, 8.329, 5.463], [0.835, 4.299, 6.163], [5.626, 3.626, 0.401], [5.757, 1.227, 4.083], [5.129, 0.318, 7.957], [9.302, 4.795, 4.805], [0.721, 6.231, 9.268], [7.189, 1.09, 6.249], [3.95, 5.577, 3.174], [2.543, 2.289, 7.094], [4.386, 6.379, 6.71], [7.616, 4.58, 9.512], [2.692, 10.037, 9.322], [5.191, 0.611, 0.098], [4.534, 7.483, 4.632], [8.694, 3.642, 2.351], [2.699, 4.542, 1.299], [6.981, 5.843, 1.022], [4.353, 8.944, 1.148], [0.805, 8.547, 7.924], [7.335, 3.234, 4.618], [6.816, 2.214, 8.599], [0.836, 9.055, 4.73], [3.341, 1.589, 4.765], [3.956, 10.266, 3.039], [0.743, 3.297, 8.499], [2.031, 6.451, 5.091], [2.751, 4.799, 8.355], [4.02, 6.492, 1.138], [0.045, 6.935, 3.854], [2.603, 7.943, 2.947], [0.468, 3.261, 0.941], [9.483, 7.554, 10.135]], "Si": [[6.352, 4.93, 10.474], [8.088, 3.177, 8.858], [4.678, 7.95, 6.173], [0.344, 6.966, 0.057], [7.17, 1.617, 4.699], [3.677, 2.67, 5.914], [1.538, 7.742, 4.128], [8.161, 4.3, 3.696], [7.621, 7.708, 6.543], [1.549, 9.857, 10.592], [1.113, 4.481, 1.744], [4.265, 1.183, 3.491], [6.071, 1.473, 7.367], [8.421, 10.61, 2.562]]}}, "run_times": ["melt and quench on the learned potential PET-MAD-S 1.6 (with VASP's single points, to correct its pressure), 6 runs (97 to 102 atoms): 4,833 to 13,224 s each on 4 vCPUs (AMD EPYC).", "r²SCAN+rVV10 relaxation in VASP, 6 runs (97 to 102 atoms): 155 to 646 s each on 16 vCPUs (AMD EPYC, Intel Xeon).", "r²SCAN response to a field in VASP, 4 runs (97 to 102 atoms): 628 to 1,038 s each on 16 vCPUs (AMD EPYC, Intel Xeon).", "r²SCAN+rVV10 force constants in VASP, 4 runs (97 to 102 atoms): 348 to 468 s each on 16 vCPUs (AMD EPYC, Intel Xeon).", "r²SCAN+rVV10 elastic constants in VASP, 6 runs (97 to 102 atoms): 495 to 931 s each on 16 vCPUs (AMD EPYC, Intel Xeon).", "HSE06 levels in VASP, 4 runs (97 to 102 atoms): 88 to 192 s each on 16 vCPUs (AMD EPYC, Intel Xeon).", "r²SCAN optical spectrum in VASP, 4 runs (97 to 102 atoms): 390 to 813 s each on 16 vCPUs (AMD EPYC).", "r²SCAN response to a field in VASP (again, by damped steps, as the Born charges had missed their sum rule) (102 atoms): 2,308 s on 16 vCPUs (AMD EPYC)."]}